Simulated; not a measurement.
{"formula": "ScPdGa3", "space_group": "Pm-3m", "property": "Bader charges", "method": {"name": "r²SCAN, with Bader's analysis of the density", "program": "our DFT code", "known_error": "In our tests on over 100 crystals, our DFT code's and VASP's mean charges of an element differed by 0.01 e in the median, and by about 0.3 e at most, in perchlorates, where our DFT code's match a calculation with all the electrons."}, "notes": ["Sites are numbered by element in the order of the structure's list, and are given only where an element's atoms differ by 0.05 e or more.", "A Bader charge is not an oxidation state: in a salt it's usually smaller, and in an alloy it also counts how the atoms share the space.", "Our own script averages the atoms' charges, and gives any maximum of the density on a bond between two like atoms of a non-metal or metalloid to those atoms.", "Electrons between the atoms, as in an electride, count as an atom's unless the density has a maximum there."], "values": {"mean_charges_e": {"Sc": 1.47, "Pd": -0.96, "Ga": -0.17}, "charges_of_unlike_sites_e": {"Ga1": -0.49, "Ga2": -0.13}, "mean_basin_volumes_Å3": {"Sc": 11.4, "Pd": 19.0, "Ga": 17.5}}, "structure": {"cell": {"a": 6.286}, "sites": [["Sc", "3c", 0, 0.5, 0.5], ["Pd", "3d", 0.5, 0, 0], ["Ga", "1b", 0.5, 0.5, 0.5], ["Ga", "8g", 0.2193, 0.2193, 0.2193]], "relaxed_in": "r²SCAN", "starting_structure": "a calculated one, made by putting other elements into a structure from the Materials Project or the Crystallography Open Database and relaxing it with the learned potential PET-OMat"}, "ground_state": {"method": "r²SCAN", "program": "our DFT code", "energy_above_hull_meV_per_atom": 27, "magnetic_order": "none"}, "run_times": {"this_property": ["Our DFT code, r²SCAN single point with Bader charges (15 atoms, 500 k-points): 35 s on 4 vCPUs (AMD EPYC)."]}}